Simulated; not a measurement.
{"formula": "Ni8Rh2Ge", "space_group": "C2/m", "property": "Bader charges", "method": {"name": "r²SCAN, with Bader's analysis of the density", "program": "our DFT code", "known_error": "In our tests on over 100 crystals, our DFT code's and VASP's mean charges of an element differed by 0.01 e in the median, and by about 0.3 e at most, in perchlorates, where our DFT code's match a calculation with all the electrons."}, "notes": ["Sites are numbered by element in the order of the structure's list, and are given only where an element's atoms differ by 0.05 e or more.", "A Bader charge is not an oxidation state: in a salt it's usually smaller, and in an alloy it also counts how the atoms share the space.", "Our own script averages the atoms' charges, and gives any maximum of the density on a bond between two like atoms of a non-metal or metalloid to those atoms.", "Electrons between the atoms, as in an electride, count as an atom's unless the density has a maximum there.", "The remaining notes are on the crystal's structure and ground state.", "r²SCAN can give a metal moments that are too large, or that the real one lacks, and can choose the wrong order."], "caution": "The crystal's structure or ground state is in some doubt; see the notes after the results.", "values": {"mean_charges_e": {"Ni": 0.04, "Rh": -0.25, "Ge": 0.17}, "charges_of_unlike_sites_e": {"Ni1": 0.06, "Ni2": 0.07, "Ni3": 0.03, "Ni4": 0.0}, "mean_basin_volumes_Å3": {"Ni": 10.6, "Rh": 14.2, "Ge": 12.6}}, "structure": {"cell": {"a": 12.871, "b": 3.573, "c": 5.676, "beta": 105.8}, "sites": [["Ni", "4i", 0.0878, 0, 0.4496], ["Ni", "4i", 0.1799, 0, 0.9131], ["Ni", "4i", 0.3667, 0, 0.8225], ["Ni", "4i", 0.4554, 0, 0.2756], ["Rh", "4i", 0.276, 0, 0.3584], ["Ge", "2a", 0, 0, 0]], "relaxed_in": "r²SCAN", "starting_structure": "a calculated one from the Alexandria database"}, "ground_state": {"method": "r²SCAN", "program": "our DFT code", "energy_above_hull_meV_per_atom": 74, "magnetic_order": "ferromagnetic"}, "notes_on_the_results": {"notes": ["The remaining notes are on the crystal's structure and ground state.", "The ground state leaves out spin–orbit coupling, which is strong on Rh, and can change or remove the moments, and with them the order and any gap."]}, "run_times": {"this_property": ["Our DFT code, r²SCAN single point with Bader charges (11 atoms, 768 k-points, spin-polarised): 92 s on 16 vCPUs (AMD EPYC)."]}}